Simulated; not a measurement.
{"formula": "Ti2VCo", "space_group": "P4/mmm", "property": "relaxed structure and formation energy", "method": {"name": "r²SCAN", "program": "dft", "known_error": "On magnetic metals in our tests, it missed measured formation enthalpies by 0.08 eV per atom and volumes by 2% on average. Its competing phases and elements may have used any of our builds. Put on one zero, their energies agreed within 0.13 meV per atom in nine of ten, but about one magnetic run in fifty ended in another state."}, "notes": ["A learned potential took the relaxation's first steps, and DFT finished it. No distortion of lower symmetry was looked for, except any that an order of spins or orbitals brings, so the crystal may be unstable against one.", "The hull is built from a list of measured and predicted phases of these elements, in the same method. Most of those were relaxed by a learned potential and then loosely by DFT, which in a few left the potential's cell as it was.", "In our tests the cohesive energies of 22 transition metals missed by 0.4 eV per atom on average, and a compound carries its elements' errors in proportion.", "The states at the Fermi level are averaged over about 0.1 eV.", "The formation energy is relative to ω-Ti (lower in r²SCAN than its usual form), bcc V and ferromagnetic fcc Co (lower in r²SCAN than its usual form).", "r²SCAN puts the magnetic metals Cr, Fe and Co too low in energy beside many of their compounds, so one that has been made can seem unstable, most of all where that element is among its competing phases. In our tests, the formation energies of CoSb, Co₂P, Zr₂Co, HfCo₂, FeGe, FeSi and Cr₃Si lay about 0.1 to 0.2 eV per atom above measured ones, but those of Pt's alloys with Cr or Fe (CrPt₃, FePt, FePt₃ and Fe₃Pt) lay about as far below.", "r²SCAN can give a metal moments that are too large, or that the real one lacks, and can choose the wrong order."], "caution": "Some of these results are doubtful; see the notes after them.", "structure": {"cell": {"a": 3.051, "c": 6.234}, "sites": [["Ti", "2g", 0, 0, 0.264], ["V", "1c", 0.5, 0.5, 0], ["Co", "1d", 0.5, 0.5, 0.5]], "relaxed_in": "r²SCAN", "before_relaxation": {"source": "a calculated one from the Alexandria database", "space_group": "P4/mmm", "cell": {"a": 3, "c": 6.254}, "sites": [["Ti", "2g", 0, 0, 0.2614], ["V", "1c", 0.5, 0.5, 0], ["Co", "1d", 0.5, 0.5, 0.5]]}}, "values": {"formation_energy_eV_per_atom": -0.204, "energy_above_hull_meV_per_atom": 6, "cohesive_energy_eV_per_atom": 4.9, "band_gap_eV": 0.0, "states_at_fermi_level_per_eV_per_atom": 0.85, "unenhanced_sommerfeld_coefficient_mJ_per_K2_per_mol_of_atoms": 2.01, "density_g_per_cm3": 5.88, "volume_Å3_per_atom": 14.51, "magnetic_order": "antiferromagnetic", "kind_of_order_is_decided_in_this_method": false, "net_moment_μB_per_formula_unit": 0.0, "dimensions_of_bonding": 3, "is_polar": false, "nearest_neighbours_Å": {"Ti–Co": 2.61, "Ti–V": 2.71}, "neighbours": {"Ti": "4 Co at 2.61 Å, 4 V at 2.71 Å and 6 Ti (1 at 2.94, 4 at 3.05 and 1 at 3.29 Å)", "V": "8 Ti at 2.71 Å, 4 V at 3.05 Å and 2 Co at 3.12 Å", "Co": "8 Ti at 2.61 Å, 4 Co at 3.05 Å and 2 V at 3.12 Å"}, "lowest_mixture_of_other_formulas": [{"formula": "TiCo", "space_group": "Pm-3m", "share_of_atoms": 0.5, "formation_energy_eV_per_atom": -0.408, "structure_is_from": "the Materials Project"}, {"formula": "TiV2", "space_group": "I4/mmm", "share_of_atoms": 0.375, "formation_energy_eV_per_atom": -0.016, "structure_is_from": "Alexandria"}, {"formula": "Ti", "share_of_atoms": 0.125}], "energy_above_that_mixture_meV_per_atom": 6}, "notes_on_the_results": {"notes": ["Learned potentials relaxed some other structures of this formula and put them higher, and DFT didn't calculate them, so one may still be lower. The nearest is in space group Fm-3m, and is estimated to lie about 25 meV per atom higher.", "The relaxed crystal is itself among the listed phases, one from Alexandria.", "The magnetic order is undecided, since the lowest states are too close to rank with confidence.", "In its magnetic order, a distortion shifts atoms by up to 0.02 Å, which is averaged out in the structure that is given."]}, "run_times": {"relaxation_and_ground_state": ["The learned potential PET-OMat, first guess at the structure, which DFT may not use (4 atoms): 11 s on 4 vCPUs (AMD EPYC).", "r²SCAN single point (4 atoms, 192 k-points, spin-polarised): 47 s on 4 vCPUs (AMD EPYC).", "r²SCAN relaxation (4 atoms, 648 k-points, spin-polarised, 9 steps): 28 s on 4 vCPUs (AMD EPYC).", "r²SCAN relaxation, 5 runs (spin-polarised): from 9 s (8 atoms, 360 k-points, 6 steps) to 22 s (16 atoms, 180 k-points, 6 steps) on 16 vCPUs (AMD EPYC), summing to 89 s.", "r²SCAN single point, 18 runs: from 7 s (4 atoms, 810 k-points, light settings) to 36 s (16 atoms, 196 k-points, spin-polarised, light settings) on 4 vCPUs (AMD EPYC), summing to 6.2 min.", "r²SCAN single point, 2 runs (16 atoms, 972 k-points, spin-polarised): 33 to 38 s each on 16 vCPUs (AMD EPYC).", "r²SCAN single point with band energies (16 atoms, 972 k-points, bands at 121 k-points, spin-polarised): 58 s on 16 vCPUs (AMD EPYC).", "Together these used 89 vCPU-minutes."]}}